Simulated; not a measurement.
{"formula": "BeAs2", "space_group": "C2/c", "property": "point defect", "of": {"defect": "Si on As's site", "site": ["As", "8f", 0.2381, 0.3122, 0.2504]}, "method": {"name": "HSE06 supercell at one k-point, with the atoms held where r²SCAN left them after a search in PBEsol, and corrected for its size", "program": "VASP 6.6.1, with our DFT code for the band gap and the permittivities, and pydefect 0.10.1 for the correction", "known_error": "Only two deep acceptors' levels were checked, which were 0.06 and 0.13 eV deeper than measured."}, "notes": ["Charges from +1 to −1 were calculated, in a supercell of 48 atoms whose images lie 9.9 Å apart. There, at one mean-value k-point, away from Γ, VASP relaxed ten defect structures with PBEsol, and then, with r²SCAN, the best at each charge that the defect held. A relaxation stops, often at its first step in the second functional, once it is predicted to gain under 4 meV more in the first or 8 meV in the second, and that gain is counted. One that runs out of steps may have up to 50 meV left. The size correction (after Kumagai and Oba) uses a static permittivity of 11.5 to 12.0 by axis. Of three sites it is on the one that is lowest at a charge of −1, by 0.04 and 0.22 eV in PBEsol. Its other charges were started only there, and on another site its levels may differ. Of the five sites that As has, only three were calculated.", "Only the nearest neighbours are listed, so longer bonds may be left out.", "A shallow level's depth isn't the hybrid's own, since the model takes its mass and permittivity from the study in r²SCAN."], "caution": "Some of these results are doubtful; see the notes after them.", "structure": {"cell": {"a": 10.694, "b": 10.692, "c": 8.369, "beta": 108.61}, "sites": [["Be", "8f", 0.0826, 0.1862, 0.0755], ["Be", "8f", 0.17, 0.4389, 0.4242], ["As", "4e", 0, 0.0746, 0.25], ["As", "4e", 0, 0.5503, 0.25], ["As", "8f", 0.0798, 0.3125, 0.5705], ["As", "8f", 0.1691, 0.0627, 0.9273], ["As", "8f", 0.2381, 0.3122, 0.2504]], "relaxed_in": "r²SCAN", "starting_structure": "a guess, made by putting other elements into another crystal's structure, and relaxing or resizing it with learned potentials"}, "values": {"host_band_gap_eV": 1.01, "stable_charges": [0, -1], "transition_levels": [{"charges": "0/-1", "above_valence_band_eV": 0.03, "below_conduction_band_eV": 0.98, "kind": "shallow acceptor"}]}, "ground_state": {"method": "r²SCAN", "program": "our DFT code", "energy_above_hull_meV_per_atom": 0, "magnetic_order": "none"}, "notes_on_the_results": {"notes": ["VASP then ran HSE06 on two of the defect's structures and on the perfect cell, with the atoms held. Those are the states that were stable in r²SCAN or might become so, and the hybrid hasn't tested any other charge. The valence-band top is the perfect cell's highest level, moved by r²SCAN's step from its k-point to the true top, and the gap of 1.0 eV is HSE06's by our DFT code.", "As the Fermi level rises through the gap, the defect's charge goes from 0 to −1. (0/−1) is shallow: no deeper state of its hole was found, and a hydrogen-like model with a calculated band mass of 0.3 free-electron masses binds it by roughly 0.029 eV. No positive state was found to be stable in the gap.", "Counting from the valence-band top, the study from r²SCAN's energies, in the same gap, has (0/−1) shallow, about 0.029 eV from the valence-band top by a hydrogen-like model.", "At a charge of −1, it has 2 Be at 2.25 Å and 2 As at 2.37 Å, where As had 2 Be at 2.27 Å and 2 As at 2.44 Å.", "In HSE06 some of the charge is in a band at a charge of 0, so that state is left out.", "These further numbers aren't settled. A state at a charge of 0 isn't counted, since some of the charge is in a band. If it is counted, then by HSE06's own states, at 0 and −1, (0/−1) lies 0.10 eV above the valence-band top. The energy of so spread a hole depends on the cell. At its one k-point, the perfect crystal's highest filled level lies 0.36 eV below the valence-band top, and the hole gains up to 0.14 eV by exchange with itself.", "The remaining notes are on the crystal's structure and ground state.", "At its size, the gap in r²SCAN is typically 20 to 40% too narrow, by our tests, and can be under half the real one."]}, "run_times": {"this_property": ["Our DFT code, r²SCAN single point (24 atoms, 18 k-points): 17 s on 4 vCPUs (AMD EPYC).", "Our DFT code, HSE06 single point with band energies, 2 runs (24 atoms, 45 k-points): 4.1 min (bands at 2 k-points) and 4.5 min (bands at 1 k-point) on 32 vCPUs (AMD EPYC).", "Our DFT code, r²SCAN single point with band energies (24 atoms, 45 k-points, bands at 4 k-points): 12 s on 16 vCPUs (AMD EPYC).", "Our DFT code, r²SCAN DFPT Γ-point phonons, permittivity and Born charges with their ground state (24 atoms, 100 k-points, further k-points of its own for the field's response): 5.8 min on 16 vCPUs (AMD EPYC).", "pydefect, finite-size charge corrections, 10 runs: 2 s each on 4 vCPUs, summing to 20 s.", "Its runs, timed or not, include those on the perfect crystal, and the semilocal search for the defect's structures."]}}